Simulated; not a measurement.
{"formula": "Pt5Sn2", "space_group": "P4/mmm", "property": "electric field gradients and quadrupole couplings", "method": {"name": "r²SCAN", "program": "dft", "known_error": "These runs use's own PAW data, which differ from the ground state's."}, "notes": ["The gradients are for atoms at rest. Vzz is the tensor's principal value of largest size. A site's number counts its element's sites in the structure's order.", "Spin–orbit coupling is left out, which can move the gradients at and beside Pt and Sn. In our tests it moved some heavy elements' by next to nothing, and Bi's in Bi₂Se₃ by over half."], "caution": "Some of these results are doubtful; see the notes after them.", "structure": {"cell": {"a": 4.023, "c": 7.595}, "sites": [["Pt", "1a", 0, 0, 0], ["Pt", "4i", 0, 0.5, 0.2622], ["Sn", "1b", 0, 0, 0.5], ["Sn", "1c", 0.5, 0.5, 0]], "relaxed_in": "r²SCAN", "starting_structure": "a calculated one from the Open Quantum Materials Database"}, "values": {"sites": {"Pt1": {"Vzz_1e21_V_per_m2": -13.9, "asymmetry": 0.0, "Vzz_axis": "along c"}, "Pt2": {"Vzz_1e21_V_per_m2": 13.9, "asymmetry": 0.85, "Vzz_axis": "along c"}, "Sn1": {"Vzz_1e21_V_per_m2": -4.56, "asymmetry": 0.0}, "Sn2": {"Vzz_1e21_V_per_m2": -1.44, "asymmetry": 0.0}}}, "ground_state": {"method": "r²SCAN", "program": "dft", "energy_above_hull_meV_per_atom": 34, "magnetic_order": "none"}, "notes_on_the_results": {"notes": ["By Löwdin's projections in the DFT code, Pt1's d orbitals hold 9.10 electrons, and dxy + dx²−y² − (dxz + dyz)/2 − dz² is −0.01, with z along the axis of Vzz; Pt2's d orbitals hold 9.09 electrons, and dxy + dx²−y² − (dxz + dyz)/2 − dz² is −0.02, with z along the axis of Vzz. These counts move charge from anions to cations, so they compare only between sites with like neighbours, and to about 0.03 electron. A positive imbalance makes Vzz more positive, but uneven p orbitals, which aren't counted, often outweigh it.", "The gradient at Pt1 and Pt2 is what is left of large parts that cancel.", "At Sn1 and Sn2, a coarser mesh of k-points may change the gradient by up to a quarter, or by 0.04 × 10²¹ V/m² where it is small.", "We haven't compared a gradient at Pt1 and Pt2 with measurement, so the known error doesn't cover it.", "Where the asymmetry is near 1, Vzz's sign and axis say little."]}, "run_times": {"this_property": ["r²SCAN single point with electric field gradients (7 atoms, 3,150 k-points): 91 s on 4 vCPUs (Intel Xeon).", "r²SCAN single point with electric field gradients on a coarser k-mesh as a check (7 atoms, 1,452 k-points): 58 s on 4 vCPUs (Intel Xeon).", "r²SCAN single point (7 atoms, 720 k-points): 21 s on 4 vCPUs (AMD EPYC).", "Together these used 11 vCPU-minutes."]}}